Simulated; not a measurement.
{"formula": "K2CdF4", "space_group": "Pbam", "property": "spin–orbit splittings at the band edges", "method": {"name": "r²SCAN with spin–orbit coupling", "program": "dft", "known_error": "In our tests on 11 semiconductors with no atom heavier than tellurium, r²SCAN's split-off energies were typically 5% under the measured ones (in Carrier and Wei, arXiv:cond-mat/0403409), while its gaps are usually too narrow, and its spin splittings have had only one test against measurement (Sakano et al., arXiv:1205.3005)."}, "notes": ["The bands, and so the gap, were made self-consistent with spin–orbit coupling, with no atom moved.", "The crystal has an inversion, which with time reversal keeps every level twofold, so no band's spins are split.", "Coordinates of k are in the reciprocal axes of the conventional cell.", "The remaining notes are on the crystal's structure and ground state.", "The gap of a halide in r²SCAN is typically 25 to 35% too narrow, by our tests."], "structure": {"cell": {"a": 6.393, "b": 10.528, "c": 3.578}, "sites": [["K", "4g", 0.0674, 0.3196, 0], ["Cd", "2b", 0, 0, 0.5], ["F", "4g", 0.2125, 0.0484, 0], ["F", "4h", 0.1367, 0.8108, 0.5]], "relaxed_in": "r²SCAN", "starting_structure": "a guess, made by putting other elements into another crystal's structure, and relaxing or resizing it with learned potentials"}, "values": {"r²SCAN_gap_without_the_coupling_eV": 4.86, "r²SCAN_gap_with_the_coupling_eV": 4.86, "valence_top_at": "zone-boundary point k = (0, 0, 0.5)", "conduction_bottom_at": "Γ", "valence_spin_splitting_meV": 0, "valence_spin_splitting_coefficient_α_eV_Å": 0, "conduction_spin_splitting_meV": 0, "conduction_spin_splitting_coefficient_α_eV_Å": 0}, "ground_state": {"method": "r²SCAN", "program": "dft", "energy_above_hull_meV_per_atom": 0, "magnetic_order": "none"}, "notes_on_the_results": {"notes": ["Without the coupling, neither edge is a threefold level that lies clear of the other bands, so no split-off energy is given."]}, "run_times": {"this_property": ["r²SCAN+SOC single point with band energies (14 atoms, 48 k-points, with a search for the band edges over many further k-points): 11 s on 16 vCPUs (Intel Xeon)."]}}